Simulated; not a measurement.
{"formula": "NiCl2", "space_group": "R-3m", "property": "relaxed structure and ground state", "method": {"name": "RPBE", "program": "dft", "in_general": "The crystal is relaxed with density functional theory in a plane-wave PAW code, using RPBE, a GGA functional, with spin. DFT starts from a learned potential's guess (PET-MAD or PET-OMat) where that lies near the starting structure, and from the starting structure too where the guess goes far. A few collinear magnetic orders are tried wherever a moment survives, and the relaxation keeps the starting symmetry unless such an order lowers it. All this is at 0 K, for perfectly ordered crystals, without zero-point energy, spin–orbit coupling, a Hubbard U or long-range dispersion forces."}, "caution": "Some of these results are doubtful; see the notes after them.", "values": {"volume_Å3_per_atom": 26.26, "density_g_per_cm3": 2.73, "formation_energy_eV_per_atom": -0.62, "band_gap_eV": 1.33, "least_direct_gap_eV": 1.51, "magnetic_order": "ferromagnetic", "net_spin_moment_μB_per_formula_unit": 2.0, "largest_atomic_spin_moment_μB": 1.51}, "structure": {"cell": {"a": 3.556, "c": 21.584}, "sites": [["Ni", "3a", 0, 0, 0], ["Cl", "6c", 0, 0, 0.2722]], "relaxed_in": "RPBE", "starting_structure": "a measured one from the Crystallography Open Database", "before_relaxation": {"space_group": "R-3m", "cell": {"a": 3.483, "c": 17.4}, "sites": [["Ni", "3a", 0, 0, 0], ["Cl", "6c", 0, 0, 0.2551]]}}, "measured": ["Measured at an unlisted temperature: a = 3.483 Å and c = 17.400 Å (Ferrari et al., Acta Crystallographica 16, 846, 1963; COD 2310380). The relaxed volume is 29.3% larger. In the measured cell, the relaxed fractional coordinates put every atom within 0.30 Å of its measured place."], "notes_on_the_results": {"notes": ["Relaxed NiCl₂: space group R-3m, 3 atoms in the primitive cell, 26.26 Å³ per atom, 2.73 g/cm³", "Neighbours: Ni has 6 Cl at 2.44 Å [NiCl₆ octahedron, angles 86 to 94°]. Cl has 3 Ni at 2.44 Å. The shortest Ni–Ni distance is 3.56 Å.", "The strongest bonds, judged by their lengths, form layers, and the shortest contact between those is Cl–Cl at 5.00 Å.", "DFT ends in this structure from a learned potential's guess, which lay near the starting structure.", "Formation energy: −0.620 eV per atom, from ferromagnetic fcc Ni (space group Fm-3m) and Cl₂ molecules.", "Magnetism: undecided, since the lowest states are too close to rank with confidence. One has opposed spins and no net moment, and the results here are for another, which is ferromagnetic, with a net moment of 2.00 μB per formula unit (μ₀M = 0.296 T). The moments within atomic spheres, whose radii are about 0.4 of each atom's shortest bond and so grow with it, are Ni 1.51, Cl 0.20 μB.", "No state is clearly lower than this one, of those found from 12 collinear starts. On the structure relaxed from parallel spins, rougher runs with fewer k-points give the states these energies in meV per Ni, by the share of Ni–Ni pairs that are opposed: none at 3.56 Å, none at 6.16 Å and all at 7.48 Å, −0.1; none at 3.56 Å, none at 6.16 Å and half at 7.48 Å, −0.1; parallel, 0; 1/3 at 3.56 Å, 2/3 at 6.16 Å and 1/6 at 7.48 Å, +6.3. With the full k-points, and relaxed only where that promised a gain, the best other state lies 0.1 meV per Ni lower. That is within these runs' error, and here parallel spins are shown. The list leaves out further states, from +18.4 up.", "Band gap (RPBE): 1.33 eV, from the top of the valence bands at the zone-boundary point k = (0, 0, 1.5) in the majority spin to the bottom of the conduction bands at a point near k = (0.23, 0, 1.21) in the other. The least direct gap within one spin is 1.51 eV, at a point near k = (0.23, 0, 1.21). Here k is in the reciprocal axes of the conventional cell."], "on_the_method": {"caveats": ["Its layers, chains or molecules are all but unbound in this functional, so its volume probably depends on where the relaxation stopped."]}}, "run_times": {"this_calculation": ["RPBE single point, 19 runs: from 1 s (3 atoms, 100 k-points, light settings) to 8 s (12 atoms, 64 k-points, spin-polarised, light settings) on 4 vCPUs, summing to 69 s.", "RPBE relaxation, 4 runs (spin-polarised): from 3 s (3 atoms, 196 k-points, 2 steps) to 17 s (6 atoms, 289 k-points, 2 steps) on 4 vCPUs (AMD EPYC), summing to 43 s.", "RPBE single point with band energies, 2 runs (3 atoms, 578 k-points, spin-polarised): 4 s (bands at 33 k-points) and 6 s (bands at 96 k-points) on 4 vCPUs (AMD EPYC).", "Together these used 8.1 vCPU-minutes."]}}